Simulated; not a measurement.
{"formula": "LiMnScCl6", "space_group": "P-31c", "property": "band gap", "method": {"name": "HSE06, without phonons or spin–orbit coupling", "program": "dft"}, "notes": ["HSE06's band edges were sought on its k-mesh, at points where the ground state's bands lie at or near their edges, and where its own levels pointed to a narrower gap. So a place that symmetry doesn't fix is usually taken from those bands, and is only rough.", "Excitations within a partly filled d shell can absorb light far below this gap.", "Coordinates of k are in the reciprocal axes of the conventional cell.", "The remaining notes are on the crystal's structure and ground state.", "r²SCAN+U can choose the wrong magnetic order, or give one to a crystal that really has none."], "values": {"band_gap_eV": 4.82, "gap_type": "indirect", "valence_top_at": "L", "conduction_bottom_at": "near k = (0.33, 0.33, 0.33)", "least_direct_gap_eV": 4.88, "least_direct_gap_at": "near k = (0.39, 0.21, 0.47)", "sizes_of_the_largest_moments_within_atomic_spheres_μB": {"Mn": 4.54}}, "structure": {"cell": {"a": 6.285, "c": 11.455}, "sites": [["Li", "2c", "1/3", "2/3", 0.25], ["Mn", "2b", 0, 0, 0], ["Sc", "2d", "2/3", "1/3", 0.25], ["Cl", "12i", 0.0062, 0.3407, 0.6263]], "relaxed_in": "r²SCAN+U (U = 1.7 eV on Mn)", "starting_structure": "a calculated one from the Alexandria database"}, "ground_state": {"method": "r²SCAN+U", "program": "dft", "energy_above_hull_meV_per_atom": 30, "band_gap_eV": 3.78, "magnetic_order": "antiferromagnetic"}, "notes_on_the_results": {"on_the_method": {"known_error": "We have no test on such salts of divalent manganese, and in our tests on ten ionic halides without moments, to which it gave 4 to 6 eV, HSE06 was 1.1 to 2.6 eV narrower than the measured band gap."}}, "run_times": {"this_property": ["HSE06 single point with band energies (18 atoms, 18 k-points, bands at 4 k-points, spin-polarised): 99 s on 16 vCPUs (Intel Xeon)."]}}